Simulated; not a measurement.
{"formula": "CsMgMoF6", "space_group": "Imma", "property": "effective masses", "method": {"name": "r²SCAN+U without spin–orbit coupling or phonons, as the bare bands' conductivity masses, averaged over each edge's carriers at 300 K", "program": "The DFT code and BoltzTraP2 26.3.1"}, "notes": ["A carrier's mass is the harmonic mean over directions.", "The distance to the next band is the least at one k-point, among the states within 0.1 eV of the edge.", "A density-of-states mass is that of one band with both spins which would hold as many carriers.", "The moments are held in their order, which a real crystal may have lost at 300 K. Another order, even of nearly the same energy, can halve or double a heavy mass.", "These masses can depend strongly on the U, and with the same U two codes differed by a quarter in one of our tests. Real carriers in such a crystal may hop as small polarons, which are left out.", "Coordinates of k are in the reciprocal axes of the conventional cell.", "The remaining notes are on the crystal's structure and ground state.", "The gap in r²SCAN+U may be too narrow, but a U on Mo or W can also open a gap in a crystal that is really a metal.", "r²SCAN+U can choose the wrong magnetic order, or give one to a crystal that really has none."], "caution": "Some of these results are doubtful; see the notes after them.", "structure": {"cell": {"a": 7.422, "b": 7.563, "c": 10.579}, "sites": [["Cs", "4e", 0, 0.25, 0.5944], ["Mg", "4c", 0.25, 0.25, 0.25], ["Mo", "4a", 0, 0, 0], ["F", "4e", 0, 0.25, 0.2996], ["F", "4e", 0, 0.25, 0.9159], ["F", "16j", 0.2069, 0.0628, 0.1202]], "relaxed_in": "r²SCAN+U (U = 2.7 eV on Mo)", "starting_structure": "a calculated one from the Alexandria database"}, "values": {"electron_mass_mₑ": 1.6, "electron_masses_by_direction_mₑ": {"along b": 0.63, "along a": 4.7, "along c": 11}, "electron_density_of_states_mass_mₑ": 1.5, "effective_density_of_conduction_states_at_300_K_per_cm3": 4.4e+19, "conduction_bottom_at": "Γ", "distance_to_the_next_conduction_band_of_its_spin_eV": 0.65, "distance_to_the_conduction_bottom_of_the_other_spin_eV": 0.24, "hole_mass_mₑ": 4.3, "hole_masses_by_direction_mₑ": {"along b": 1.6, "along c": 35, "along a": 48}, "hole_density_of_states_mass_mₑ": 4.6, "effective_density_of_valence_states_at_300_K_per_cm3": 2.5e+20, "valence_top_at": "zone-boundary point k = (0, 0, 1)", "distance_to_the_next_valence_band_of_its_spin_eV": 0.07, "distance_to_the_valence_top_of_the_other_spin_eV": 2.52}, "ground_state": {"method": "r²SCAN+U", "program": "dft", "energy_above_hull_meV_per_atom": 0, "magnetic_order": "ferromagnetic", "kind_of_order_is_decided_in_this_method": false}, "notes_on_the_results": {"notes": ["HSE06 puts the conduction bottom in the other spin, so the electrons' masses may differ from these.", "The remaining notes are on the crystal's structure and ground state.", "The magnetic order is undecided, since the lowest states are too close to rank with confidence.", "The gap depends on the order: in r²SCAN+U and on the same k-points, another state, with opposed spins and no net moment, has a gap that is 0.07 eV wider."], "on_the_method": {"known_error": "We have no test on magnets or on bands as narrow as its holes', whose masses depend strongly on the functional and the U, and whose real carriers often hop as small polarons."}}, "run_times": {"this_property": ["r²SCAN+U single point with band energies, 5 runs (18 atoms, 128 k-points, spin-polarised): from 15 s (bands at 38 k-points) to 75 s (bands at 320 k-points) on 16 vCPUs (Intel Xeon), summing to 3.6 min.", "BoltzTraP2, band interpolation and Boltzmann transport (18 atoms, 6 bands, 496 irreducible k-points): 4 s on 4 vCPUs (Intel Xeon).", "Together these used 58 vCPU-minutes."]}}